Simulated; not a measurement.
{"formula": "WNiSi", "space_group": "Pnma", "property": "Bader charges", "method": {"name": "r²SCAN, with Bader's analysis of the density", "program": "our DFT code", "known_error": "In our tests on over 100 crystals, our DFT code's and VASP's mean charges of an element differed by 0.01 e in the median, and by about 0.3 e at most, in perchlorates, where our DFT code's match a calculation with all the electrons."}, "notes": ["A Bader charge is not an oxidation state: in a salt it's usually smaller, and in an alloy it also counts how the atoms share the space.", "Our own script averages the atoms' charges, and gives any maximum of the density on a bond between two like atoms of a non-metal or metalloid to those atoms.", "Electrons between the atoms, as in an electride, count as an atom's unless the density has a maximum there.", "The values leave out spin–orbit coupling."], "structure": {"cell": {"a": 6.023, "b": 3.59, "c": 6.954}, "sites": [["W", "4c", 0.0185, 0.25, 0.1672], ["Ni", "4c", 0.1566, 0.25, 0.5698], ["Si", "4c", 0.2844, 0.25, 0.8793]], "relaxed_in": "r²SCAN", "starting_structure": "a calculated one from the Open Quantum Materials Database"}, "values": {"mean_charges_e": {"W": 0.64, "Ni": -0.57, "Si": -0.07}, "mean_basin_volumes_Å3": {"W": 14.6, "Ni": 11.4, "Si": 11.6}}, "ground_state": {"method": "r²SCAN", "program": "our DFT code", "energy_above_hull_meV_per_atom": 67, "magnetic_order": "none"}, "notes_on_the_results": {"notes": ["The remaining notes are on the crystal's structure and ground state.", "The crystal lies 67 meV per atom above another structure of this formula, one from our own calculations in space group Cmcm.", "Spin–orbit coupling takes the ground state's density of states at the Fermi level from 0.31 to 0.23 per eV per atom."]}, "run_times": {"this_property": ["Our DFT code, r²SCAN single point with Bader charges (12 atoms, 588 k-points): 69 s on 4 vCPUs (AMD EPYC)."]}}